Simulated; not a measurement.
{"formula": "Sc5Zr5Bi6", "space_group": "Amm2", "property": "plasma frequency and Fermi velocity", "method": {"name": "r²SCAN", "program": "The DFT code and BoltzTraP2 26.3.1", "known_error": "In our tests on 28 metals, its plasma frequencies missed the measured ones by 13% in the median and were mostly too high, most of all in the magnets Fe and FeSn, at 1.7 and 2.6 times the measured."}, "notes": ["BoltzTraP2 interpolated the bands from 1628 irreducible k-points. The sums over the Fermi surface are at 300 K, without spin–orbit coupling. The plasma frequency is Drude's, unscreened. All electrons are taken to have one mean free path λ, which isn't calculated. Correlations that make electrons heavier are left out."], "values": {"plasma_frequency_eV": 2.71, "rms_fermi_velocity_1e5_m_per_s": 3.47, "resistivity_times_mean_free_path_1e-16_ohm_m2": 25.5, "lowest_plasma_frequency_eV": 2.02, "highest_plasma_frequency_eV": 3.63, "resistivity_times_mean_free_path_along_best_axis_1e-16_ohm_m2": 16.1, "resistivity_times_mean_free_path_along_worst_axis_1e-16_ohm_m2": 39.9}, "structure": {"cell": {"a": 5.915, "b": 15.058, "c": 8.701}, "sites": [["Sc", "2a", 0, 0, 0], ["Sc", "4d", 0, 0.1279, 0.3873], ["Sc", "4e", 0.5, 0.1292, 0.1317], ["Zr", "2b", 0.5, 0, 0.5224], ["Zr", "8f", 0.2505, 0.166, 0.7575], ["Bi", "2a", 0, 0, 0.6405], ["Bi", "2b", 0.5, 0, 0.8822], ["Bi", "4d", 0, 0.19, 0.0685], ["Bi", "4e", 0.5, 0.1915, 0.4485]], "relaxed_in": "r²SCAN", "starting_structure": "a calculated one from the Alexandria database"}, "ground_state": {"method": "r²SCAN", "program": "dft", "energy_above_hull_meV_per_atom": 35, "magnetic_order": "none"}, "notes_on_the_results": {"notes": ["The plasma frequency is 3.63 eV along a, 2.17 along b and 2.02 along c, with a root mean square of 2.71. On their own k-mesh, these sums have 0.56 states per eV and atom at the Fermi level.", "The resistivity times λ is 16.1 × 10⁻¹⁶ Ω m² along a, 32.8 along b and 39.9 along c, with a harmonic mean of 25.5."]}, "run_times": {"this_property": ["r²SCAN single point with band energies, 10 runs (16 atoms, 120 k-points): from 23 s (bands at 44 k-points) to 1.9 min (bands at 814 k-points) on 16 vCPUs (AMD EPYC), summing to 12 min.", "BoltzTraP2, band interpolation and Boltzmann transport, 5 runs (16 atoms): from 2 s (8 bands, 44 irreducible k-points) to 20 s (9 bands, 1,628 irreducible k-points) on 4 vCPUs (AMD EPYC), summing to 33 s.", "Together these used 3.3 vCPU-hours."]}}